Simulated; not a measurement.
{"formula": "HfS3", "space_group": "P2_1/m", "property": "point defect", "of": {"defect": "S vacancy", "site": ["S", "2e", 0.6233, 0.25, 0.8301]}, "method": {"name": "DD-RSH-CAM supercell at one k-point, with the atoms held where r²SCAN+rVV10 left them after a search in PBEsol, and corrected for its size", "program": "VASP 6.6.1, with our DFT code for the band gap and the permittivities, and pydefect 0.10.1 for the correction", "known_error": "Seven anion vacancies' levels were 0.2 eV from measured ones on average."}, "notes": ["Only the nearest neighbours are listed, so longer bonds may be left out.", "The remaining notes are on the crystal's structure and ground state.", "The gap in r²SCAN+rVV10 is typically 20 to 30% too narrow, by our tests."], "structure": {"cell": {"a": 5.104, "b": 3.596, "c": 8.987, "beta": 97.43}, "sites": [["Hf", "2e", 0.2149, 0.25, 0.3453], ["S", "2e", 0.0302, 0.25, 0.8277], ["S", "2e", 0.6233, 0.25, 0.8301], ["S", "2e", 0.7377, 0.25, 0.4466]], "relaxed_in": "r²SCAN+rVV10", "starting_structure": "a calculated one from the Materials Project"}, "values": {"host_band_gap_eV": 2.25, "stable_charges": [0], "transition_levels": []}, "ground_state": {"method": "r²SCAN+rVV10", "program": "our DFT code", "energy_above_hull_meV_per_atom": 0, "magnetic_order": "none"}, "notes_on_the_results": {"notes": ["Charges from +2 to −2 were calculated, in a supercell of 48 atoms whose images lie 9.7 Å apart. There, at one k-point, VASP relaxed nine defect structures with PBEsol, and then, with r²SCAN+rVV10, the best at each charge that the defect held. A relaxation stops, often at its first step in the second functional, once it is predicted to gain under 4 meV more in the first or 8 meV in the second, and that gain is counted. One that runs out of steps may have up to 50 meV left. The size correction (after Kumagai and Oba) uses a static permittivity of 5.8 to 14.6 by axis. Of three sites it is on the one that is lowest at a charge of 0, by 0.00 and 3.31 eV in PBEsol. Its other charges were started only there, and on another site its levels may differ.", "VASP then ran DD-RSH-CAM on one of the defect's structures and on the perfect cell, with the atoms held. Those are the states that were stable in r²SCAN or might become so, and the hybrid hasn't tested any other charge. The valence-band top is the perfect cell's highest level, moved by r²SCAN's step from its k-point to the true top, and the gap of 2.3 eV is DD-RSH-CAM's by our DFT code. These values leave out spin–orbit coupling, which hardly changes the ground state's gap. DD-RSH-CAM's share of exact exchange falls from 100% at short range to 15% at long range, which is the inverse of the crystal's electronic permittivity, and is half way between at 0.4 Å. Where a band edge is made of d levels whose shell isn't full, DD-RSH-CAM's gap can be far too wide: by 1 to 3 eV in the monoxides from MnO to NiO (Liu et al., 2020, J. Phys.: Condens. Matter 32, 015502). In our tests it is 0.7 eV too wide in TiO₂, whose shell is empty, and in LiCoO₂, whose cobalt has no moment, it is 6.5 eV where HSE06 gives 4.2.", "The defect is neutral at every Fermi level, with no level found in the gap. No positive state was found to be stable in the gap. No negative state was found to be stable in the gap.", "Counting from the valence-band top, the study from r²SCAN+rVV10's energies, in HSE06's gap of 2.0 eV, has no level in the gap.", "At a charge of 0, one S atom nearby moves 1.0 Å, to lie between two empty sites, and then has 2 Hf at 2.43 Å."]}, "run_times": {"this_property": ["Our DFT code, r²SCAN DFPT permittivity and Born charges with their ground state (8 atoms, 96 k-points, 640-point k-mesh for the field's response in a reduced basis): 5.2 min on 16 vCPUs (AMD EPYC).", "Our DFT code, RPA@r²SCAN dielectric matrix at one q-point with its ground state (8 atoms, 4 k-points, 682 empty bands, 150 eV screening cutoff): 16 s on 16 vCPUs (AMD EPYC).", "Our DFT code, DD-RSH-CAM single point (8 atoms, 96 k-points): 88 s on 16 vCPUs (AMD EPYC).", "Our DFT code, DD-RSH-CAM's screened stand-in single point with band energies (8 atoms, 96 k-points, bands at 4 k-points): 2.1 min on 16 vCPUs (AMD EPYC).", "Our DFT code, r²SCAN single point, 2 runs (8 atoms): 3 s (60 k-points) and 7 s (252 k-points) on 4 vCPUs (AMD EPYC).", "Our DFT code, r²SCAN single point with band energies, 4 runs (8 atoms): from 4 s (60 k-points, bands at 11 k-points) to 10 s (120 k-points, bands at 4 k-points) on 4 vCPUs, summing to 27 s.", "Our DFT code, HSE06 single point with band energies (8 atoms, 96 k-points, bands at 4 k-points): 96 s on 16 vCPUs (Intel Xeon).", "Our DFT code, r²SCAN DFPT Γ-point phonons, permittivity and Born charges with their ground state (8 atoms, 96 k-points, 640-point k-mesh for the field's response in a reduced basis): 3.9 min on 16 vCPUs (AMD EPYC).", "pydefect, finite-size charge corrections, 6 runs: 2 s each on 4 vCPUs (Intel Xeon), summing to 12 s.", "Its runs, timed or not, include those on the perfect crystal, and the semilocal search for the defect's structures."]}}